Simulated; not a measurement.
{"formula": "Sr3LaTe4", "space_group": "Cmmm", "property": "optical response and colour of a metal", "method": {"name": "r²SCAN+rVV10", "program": "dft", "known_error": "In our tests on 21 metals, its reflectance near 633 nm missed the measured one by 4 percentage points in the median, but by 19 to 28 in copper, TiN and AuAl₂, and in an earlier test by 38 in VN."}, "notes": ["The spectrum is that of independent particles, without local fields or spin–orbit coupling. The free electrons' damping isn't calculated, but taken as 0.1 eV. The transitions between bands are smeared by 0.1 eV, and their lifetimes, which would smooth peaks and dips, are left out.", "A reflectance is a flat surface's at normal incidence, and the colour is that of its mirror reflection in daylight. They and ε are means over polarisations. The film is free-standing and has that mean ε, and the sunlight is AM1.5G. The sphere is far smaller than the wavelength, and a value for a range is a mean over photon energy.", "r²SCAN+rVV10 misplaces the f levels of La, so the transitions from or to them are unreliable.", "The lowest plasmon is taken as the first energy at which ε₁ rises through zero with an ε₂ under 2, or under 5 if that zero is sharp. The strongest peak of energy loss can lie far higher."], "values": {"unscreened_plasma_energy_of_free_electrons_eV": 2.79, "least_unscreened_plasma_energy_over_polarisations_eV": 2.65, "polarisation_of_plasmon_and_onset": "none, as they are those of the mean ε", "lowest_plasmon_eV": 1.08, "interband_onset_eV": 0.75, "width_of_clear_window_above_plasmon_eV": 0.0, "reflectance_percent": {"450 nm": 22, "550 nm": 16, "633 nm": 13, "650 nm": 12}, "permittivity_at_633_nm": {"ε1": 4.4, "ε2": 0.58}, "interband_ε2": {"0.5 eV": 0.13, "0.75 eV": 1.0, "1 eV": 1.1, "1.25 eV": 1.6, "1.5 eV": 0.99, "2 eV": 0.48, "3 eV": 1.6, "5 eV": 6.6}, "colour_CIELAB": {"L*": 46, "a*": 0, "b*": -12, "C*": 12}, "sunlight_absorbed_by_an_opaque_piece_percent": 77, "daylight_through_a_10_nm_film_percent": 90, "width_of_hyperbolic_range_eV": 0.0, "absorption_of_a_small_sphere_in_water_um2_per_um3": {"400 to 700 nm": 1.6, "700 to 1350 nm": 10}, "mean_interband_ε2_from_800_to_2500_nm": 1.1}, "structure": {"cell": {"a": 9.352, "b": 13.191, "c": 4.646}, "sites": [["Sr", "2a", 0, 0, 0], ["Sr", "4f", 0.25, 0.25, 0.5], ["La", "2b", 0.5, 0, 0], ["Te", "4h", 0.2537, 0, 0.5], ["Te", "4i", 0, 0.2524, 0]], "relaxed_in": "r²SCAN+rVV10", "starting_structure": "a calculated one from the Alexandria database"}, "ground_state": {"method": "r²SCAN+rVV10", "program": "dft", "energy_above_hull_meV_per_atom": 33, "magnetic_order": "none"}, "notes_on_the_results": {"notes": ["The free electrons' plasma energy is 2.79 eV (2.8 along a, 2.6 along b and 2.9 along c). With the transitions between bands, the lowest plasmon lies at 1.08 eV, where the mean ε₁ rises through zero and ε₂, with the free electrons' part, is 1.9. By axis, the lowest plasmons are: 1.12 eV along a, none under 8 eV (a zero at 1.09 eV is too damped) along b and 1.04 eV along c.", "Up to 8 eV, the mean ε₂ of the transitions between bands has local peaks of 1.6 at 1.2 eV and 9.5 at 5.7 eV. It first reaches 1 at 0.75 eV. It is over 1 at the plasmon, so no clear window, in which it would stay under 1, opens there.", "At 633 nm, depending on the polarisation, it reflects 14% along a, 14% along b and 11% along c, a contrast of 3 points.", "Between 0.5 and 5 eV, a small sphere of it in water absorbs with its most prominent peak at 0.90 eV, where its cross-section for each volume is 45 μm² per μm³ and ε is −3.2 + 1.5i for the polarisation that absorbs most. The sphere's plasmon needs ε₁ near −3.5 and a small ε₂.", "From 6.50 eV to 7.09 eV, ε₁ is negative for one polarisation and positive for another, and that is the widest of several such stretches. But to count as hyperbolic it has to be larger in size than ε₂ in both, and no such range is 0.05 eV wide. Within that stretch it comes nearest at 6.95 eV, where ε is −0.85 + 6.7i along a, 0.84 + 6.5i along b and −0.32 + 5.9i along c."]}, "run_times": {"this_property": ["r²SCAN+rVV10 single point with independent-particle optics (8 atoms, 240 k-points, 120-point k-mesh for the optics, 157 bands, k·p interpolation between the k-points): 2.2 min on 4 vCPUs (AMD EPYC)."]}}